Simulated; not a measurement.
{"formula": "CsFeMo2O8", "space_group": "P-3m1", "property": "Bader charges", "method": {"name": "r²SCAN+U (U = 2.5 eV on Fe and 2.7 eV on Mo), with Bader's analysis of the density", "program": "our DFT code", "known_error": "In our tests on over 100 crystals, our DFT code's and VASP's mean charges of an element differed by 0.01 e in the median, and by about 0.3 e at most, in perchlorates, where our DFT code's match a calculation with all the electrons."}, "notes": ["Sites are numbered by element in the order of the structure's list, and are given only where an element's atoms differ by 0.05 e or more.", "A Bader charge is not an oxidation state: in a salt it's usually smaller, and in an alloy it also counts how the atoms share the space.", "Our own script averages the atoms' charges, and gives any maximum of the density on a bond between two like atoms of a non-metal or metalloid to those atoms.", "The remaining notes are on the crystal's structure and ground state.", "In our tests on oxides, the gap in r²SCAN with a U missed measured ones by 0.5 eV on average, and was about as often too wide as too narrow.", "r²SCAN+U can choose the wrong magnetic order, or give one to a crystal that really has none."], "caution": "The crystal's structure or ground state is in some doubt; see the notes after the results.", "structure": {"cell": {"a": 5.726, "c": 8.026}, "sites": [["Cs", "1a", 0, 0, 0], ["Fe", "1b", 0, 0, 0.5], ["Mo", "2d", "1/3", "2/3", 0.2856], ["O", "2d", "1/3", "2/3", 0.0708], ["O", "6i", 0.1626, 0.8374, 0.3535]], "relaxed_in": "r²SCAN+U (U = 2.5 eV on Fe and 2.7 eV on Mo)", "starting_structure": "a calculated one from the Materials Project"}, "values": {"mean_charges_e": {"Cs": 0.91, "Fe": 2.07, "Mo": 2.77, "O": -1.06}, "charges_of_unlike_sites_e": {"O1": -0.97, "O2": -1.1}, "mean_basin_volumes_Å3": {"Cs": 35.4, "Fe": 7.4, "Mo": 11.5, "O": 18.1}}, "ground_state": {"method": "r²SCAN+U", "program": "our DFT code", "energy_above_hull_meV_per_atom": 0, "magnetic_order": "antiferromagnetic", "kind_of_order_is_decided_in_this_method": false}, "notes_on_the_results": {"notes": ["The basins leave out 8% of the cell, where the density is under 0.001 electrons per bohr³.", "The remaining notes are on the crystal's structure and ground state.", "The magnetic order is undecided, since the lowest states are too close to rank with confidence.", "The gap depends on the order: in r²SCAN+U and on the same k-points, another state, with a net moment of 5.0 μB per formula unit, has a gap that is 0.20 eV narrower."]}, "run_times": {"this_property": ["Our DFT code, r²SCAN+U single point with Bader charges (24 atoms, 144 k-points, spin-polarised): 42 s on 16 vCPUs (AMD EPYC)."]}}